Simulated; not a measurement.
{"formula": "Y5Ni", "space_group": "C2/m", "property": "altermagnetism and spin splitting", "method": {"name": "r²SCAN", "program": "dft", "known_error": "Its classing of a given order agreed with a second analysis for all 137 antiferromagnets in our tests, so it is as sure as the calculated order and structure."}, "caution": "The crystal's structure or ground state is in some doubt; see the notes after the results.", "structure": {"cell": {"a": 12.181, "b": 3.58, "c": 8.573, "beta": 112.38}, "sites": [["Y", "2a", 0, 0, 0], ["Y", "4i", 0.3304, 0, 0.2105], ["Y", "4i", 0.3735, 0, 0.6206], ["Ni", "2c", 0, 0, 0.5]], "relaxed_in": "r²SCAN", "starting_structure": "a calculated one from the Alexandria database"}, "values": {"is_altermagnet": false, "largest_spin_moment_within_a_sphere_μB": 0.44}, "ground_state": {"method": "r²SCAN", "program": "dft", "energy_above_hull_meV_per_atom": 90, "magnetic_order": "antiferromagnetic", "kind_of_order_is_decided_in_this_method": false}, "notes_on_the_results": {"notes": ["In the calculated order, spins are parallel out to 5.58 Å, and opposed in all of the Ni–Y1 pairs at 6.23 Å and in all of the Ni–Ni pairs at 6.35 Å. An element's sites are numbered as they come in the structure. The real crystal's pattern can be another.", "It isn't an altermagnet, since a translation takes one spin's atoms to the other's, which makes the two spins' bands the same at every k-point. None of the orders that were searched is one.", "The remaining notes are on the crystal's structure and ground state.", "The magnetic order is undecided, since the lowest states are too close to rank with confidence. DFT often gives a metal weak moments that the real one lacks, so this one's may not be real."]}}